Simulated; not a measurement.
{"formula": "C12H26N8O10Pt", "space_group": "P-1", "property": "refractive index and optical absorption", "method": {"name": "r²SCAN+rVV10 by independent particles, moved to HSE06's gap, without excitons, local fields, phonons or spin–orbit coupling", "program": "dft", "known_error": "In our tests on three crystals of molecules or rare-gas atoms the refractive index was 6 to 9% too high, partly because their relaxed cells are denser than the measured ones."}, "notes": ["If p, d or f levels of Pt form a band edge, spin–orbit coupling mixes them, which can brighten a weak or forbidden transition, though not one that parity forbids, and can shrink the spread between polarisations.", "If this gap lies between the filled and the empty d levels of Pt, excitations within that shell can absorb light far below it.", "The onsets rest on HSE06's gap, which is too narrow in such crystals, and leave out excitons, which lower a real edge and so take back much of that error, or reverse it. In our two tests, that gap lay 0.3 and 0.4 eV above the measured edge of absorption.", "The remaining notes are on the crystal's structure and ground state.", "In a crystal of molecules, the gap in r²SCAN+rVV10 was typically 35 to 45% narrower than by G₀W₀ in our tests.", "With spin–orbit coupling a gap in r²SCAN+rVV10 is usually too narrow, so it needn't be nearer the real one than the gap without."], "caution": "Some of these results are doubtful; see the notes after them.", "structure": {"cell": {"a": 7.303, "b": 7.386, "c": 10.587, "alpha": 69.54, "beta": 73.81, "gamma": 73.94}, "sites": [["Pt", "1a", 0, 0, 0], ["C", "2i", 0.0223, 0.7434, 0.6212], ["C", "2i", 0.0764, 0.7037, 0.4942], ["C", "2i", 0.1647, 0.1585, 0.3423], ["C", "2i", 0.2401, 0.1007, 0.2135], ["C", "2i", 0.2294, 0.148, 0.5553], ["C", "2i", 0.2786, 0.6026, 0.4487], ["O", "2i", 0.2869, 0.5869, 0.8649], ["O", "2i", 0.2866, 0.8892, 0.9451], ["O", "2i", 0.3494, 0.0977, 0.6311], ["O", "2i", 0.4608, 0.2914, 0.8844], ["O", "2i", 0.4023, 0.4667, 0.1447], ["N", "2i", -0.0499, 0.7331, 0.1336], ["N", "2i", 0.0449, 0.2439, 0.5913], ["N", "2i", 0.2851, 0.1078, 0.4303], ["N", "2i", 0.4506, 0.4711, 0.8679], ["H", "2i", 0.041, 0.2748, 0.7687], ["H", "2i", 0.1866, 0.2822, 0.8624], ["H", "2i", 0.1631, -0.0096, 0.2172], ["H", "2i", 0.1241, 0.6997, 0.6888], ["H", "2i", 0.0481, 0.618, 0.1066], ["H", "2i", 0.2845, 0.5376, 0.3694], ["H", "2i", 0.3002, 0.7826, 0.9035], ["H", "2i", 0.2108, 0.2273, 0.1249], ["H", "2i", 0.3958, 0.0405, 0.1987], ["H", "2i", 0.3327, 0.4898, 0.536], ["H", "2i", 0.3752, 0.7091, 0.4052], ["H", "2i", 0.3583, 0.8289, 1.0217], ["H", "2i", 0.4282, 0.0331, 0.4055]], "relaxed_in": "r²SCAN+rVV10", "starting_structure": "a measured one from the Crystallography Open Database"}, "values": {"refractive_index_at_long_wavelengths": 1.71, "electronic_permittivity": 2.91, "refractive_index_at_589_nm": 1.74, "refractive_index_at_589_nm_by_polarisation": {"at 41° from b": 1.61, "at 26° from c": 1.77, "at 25° from a": 1.84}, "birefringence_at_long_wavelengths": 0.209, "birefringence_at_589_nm": 0.228, "abbe_number": 28, "onset_of_direct_absorption_at_1_per_μm_eV": 4.31, "onset_above_band_gap_eV": 0.11, "onset_of_direct_absorption_at_10_per_μm_eV": 4.35, "direct_absorption_at_589_nm_per_μm": 0, "efficiency_of_an_ideal_solar_cell_0.5_μm_thick_by_direct_absorption_percent": 0.0}, "ground_state": {"method": "r²SCAN+rVV10", "program": "dft", "energy_above_hull_meV_per_atom": 275, "magnetic_order": "none"}, "notes_on_the_results": {"notes": ["Every transition is moved up by 0.88 eV, which makes the least direct gap 4.31 eV, as in HSE06. The band gap in HSE06 is 4.20 eV, and without phonons nothing is absorbed between the two.", "The transition across r²SCAN+rVV10's least direct gap, at Γ, is weak: its Kane energy 2|p|²/m is 0.46 eV, as a mean over polarisations. The first transition at that point whose mean Kane energy is 1 eV or more lies 1.61 eV higher. But absorption is strong just above that gap, so the transition across the least direct gap doesn't describe the edge.", "Some polarisation reaches 1 per μm at 4.31 eV, and at 4.54 eV all of them do, a spread of 0.22 eV. The first polarisation lies at 26° from c and the last at 35° from b, 88° apart.", "Up to 11 eV, the mean ε₂, smoothed by 0.1 eV, has peaks of 1.1 at 4.5 eV, 3.0 at 6.0 eV, 4.2 at 6.6 eV and 1.6 at 8.5 eV.", "Spin–orbit coupling, which is left out, narrows the least direct gap by 0.06 eV, and may move the onsets by as much.", "The remaining notes are on the crystal's structure and ground state.", "The crystal's relaxation moved far from the starting structure.", "Its volume ends 8% smaller than in the measured structure from which it began. The calculation leaves out thermal and zero-point expansion."]}, "run_times": {"this_property": ["HSE06 single point with band energies (57 atoms, 12 k-points, bands at 6 k-points): 18 s on 16 vCPUs (AMD EPYC).", "r²SCAN+rVV10 single point with independent-particle optics (57 atoms, 48 k-points, 230 bands, k·p interpolation between the k-points): 43 s on 16 vCPUs (AMD EPYC).", "r²SCAN+rVV10 single point with independent-particle optics (57 atoms, 48 k-points, 1 k-point for the optics, 83 empty bands): 26 s on 16 vCPUs (AMD EPYC).", "Together these used 23 vCPU-minutes."]}}